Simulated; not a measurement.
{"formula": "Ba2AgPuO6", "space_group": "C2/m", "property": "electric field gradients and quadrupole couplings", "method": {"name": "r²SCAN+U (U = 1 eV on Pu)", "program": "dft", "known_error": "In our tests on 74 crystals, none a known magnet or with a U, 83 quadrupole couplings lay typically 10% from the measured ones, but small ones can be far off, and in four salts with nearly degenerate d orbitals Fe's Mössbauer splittings were mostly 1.6 to 3 times too large."}, "notes": ["The gradients are for atoms at rest. Vzz is the tensor's principal value of largest size. A coupling is the size of eQVzz/h, for the isotope's tabulated quadrupole moment Q (Stone, IAEA, INDC(NDS)-0833, 2021). A site's number counts its element's sites in the structure's order.", "Spin–orbit coupling is left out, which can move the gradients at and beside Pu. In our tests it moved some heavy elements' by next to nothing, and Bi's in Bi₂Se₃ by over half.", "The gradients are those of the magnetic state, whose order, uneven filling of the orbitals or slight distortion can give a site a gradient or an asymmetry that the structure's symmetry forbids. Where it makes a site's atoms differ, the largest is given. An NQR line leaves out the hyperfine field of that order, which would split it.", "The remaining notes are on the crystal's structure and ground state.", "With spin–orbit coupling a gap in r²SCAN+U is usually too narrow, so it needn't be nearer the real one than the gap without.", "r²SCAN+U can choose the wrong magnetic order, or give one to a crystal that really has none."], "caution": "Some of these results are doubtful; see the notes after them.", "structure": {"cell": {"a": 10.541, "b": 6.022, "c": 6.191, "beta": 125.53}, "sites": [["Ag", "2a", 0, 0, 0], ["Ba", "4i", 0.2516, 0, 0.7468], ["Pu", "2d", 0, 0.5, 0.5], ["O", "4i", 0.2723, 0, 0.1997], ["O", "8j", 0.04, 0.266, 0.314]], "relaxed_in": "r²SCAN+U (U = 1 eV on Pu)", "starting_structure": "a calculated one from the Alexandria database"}, "values": {"sites": {"Ag": {"Vzz_1e21_V_per_m2": -1.41, "asymmetry": 0.92}, "Ba": {"Vzz_1e21_V_per_m2": -5.87, "asymmetry": 0.76, "isotope": "137Ba", "quadrupole_coupling_size_MHz": 33.5, "highest_NQR_line_MHz": 18.3}, "Pu": {"Vzz_1e21_V_per_m2": null}, "O1": {"Vzz_1e21_V_per_m2": 5.85, "asymmetry": 0.15, "Vzz_axis": "towards a neighbouring Pu", "isotope": "17O", "quadrupole_coupling_size_MHz": 3.62, "highest_NQR_line_MHz": 1.08}, "O2": {"Vzz_1e21_V_per_m2": 5.83, "asymmetry": 0.02, "Vzz_axis": "towards a neighbouring Pu", "isotope": "17O", "quadrupole_coupling_size_MHz": 3.61, "highest_NQR_line_MHz": 1.08}}}, "ground_state": {"method": "r²SCAN+U", "program": "dft", "energy_above_hull_meV_per_atom": 0, "magnetic_order": "antiferromagnetic"}, "notes_on_the_results": {"notes": ["In 10²¹ V/m², Vzz comes out as −6.56 (asymmetry 0.50) at Pu. That isn't given as a value, since the f shell may be partly filled, and this calculation can't be relied on for which of its orbitals are filled.", "By Löwdin's projections, O1's p orbital along the axis of Vzz holds 1.49 electrons, and the two across it 1.64 each on average; O2's p orbital along the axis of Vzz holds 1.49 electrons, and the two across it 1.64 each on average. These counts move charge from anions to cations, so they compare only between sites with like neighbours, and to about 0.03 electron. In our tests an imbalance of under 0.2 electron followed the gradient poorly.", "Where the asymmetry is near 1, Vzz's sign and axis say little.", "The remaining notes are on the crystal's structure and ground state.", "The ground state's moments on plutonium are the spins alone, without the orbital moments that spin–orbit coupling brings. The real moments on plutonium, and their order, may be quite different, or they may vanish.", "The electrons with a U may settle in several states, and this is the lowest that a search found in this cell."]}, "run_times": {"this_property": ["r²SCAN+U single point with electric field gradients (20 atoms, 108 k-points, spin-polarised): 2.4 min on 16 vCPUs (Intel Xeon).", "r²SCAN+U single point (20 atoms, 108 k-points, spin-polarised): 2.0 min on 16 vCPUs (Intel Xeon).", "Together these used 69 vCPU-minutes."]}}